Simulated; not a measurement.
{"formula": "Ba2CuPO", "space_group": "P2_1/m", "property": "phonon spectrum", "method": {"name": "harmonic phonons by finite displacements in r²SCAN", "program": "The DFT code for the forces and phonopy 4.13 for the interpolation, with our own scripts for the force constants and sums", "known_error": "In our tests of r²SCAN on insulators without moments, the highest optical frequency at Γ, without any longitudinal shift, was typically 1.3% from the measured one (91 crystals) and the entropy at 298 K 1.2% (62), with nine in ten within about 6 and 4%, but one soft polar mode was 30% too low."}, "notes": ["The force constants are from frozen waves at 8 distinct wavevectors, on a superlattice that is at least 8 Å across.", "The LO–TO splitting is from Born charges and ε∞ found by perturbation theory with r²SCAN.", "The optical frequencies at Γ are without the shift of the longitudinal modes.", "On a superlattice under 10 Å across the displacements may be off by 5% or more, since it has few of the long waves on which they rest.", "The sums over the modes are given whether or not the crystal survives to each temperature, and leave out anharmonicity and thermal expansion.", "An instability between the calculated wavevectors could be missed, as could a weak one to a uniform strain.", "The Debye temperature is that of a Debye spectrum with the same mean frequency, and can lie far from the usual one, which rests on the sound waves.", "The dispersion's lines are in the reciprocal axes of the conventional cell, and run from Γ up to the wave that doubles the primitive cell. A point with * is interpolated, which is least sure for the lowest branches, and can make a real mode imaginary. At ζ = 0 the longitudinal modes have their shift for that direction. On a superlattice under 10 Å across, a low mode with * can be off by half or more, as one was in our test of HfVGe.", "Wavevectors q are in the reciprocal axes of the conventional cell.", "The remaining notes are on the crystal's structure and ground state.", "r²SCAN binds monovalent Cu in oxides too weakly against divalent Cu and the metal, by about 0.1 eV for each Cu atom in our test against measurement. So it makes Cu₂O unstable against CuO and Cu, though the real one is stable.", "r²SCAN puts Cu's and Ag's filled d levels too high, so such a compound's gap is typically 0.6 to 1.1 eV too narrow, and can close."], "values": {"has_imaginary_modes": false, "highest_frequency_cm-1": 419, "optical_frequencies_at_gamma_cm-1": [62, 63, 70, 74, 75, 81, 83, 99, 102, 121, 121, 125, 135, 137, 146, 153, 169, 201, 216, 216, 216, 238, 258, 290, 294, 354, 357], "highest_longitudinal_frequency_at_gamma_cm-1": 419, "frequencies_at_zone_boundary_cm-1": {"q = (1/2, 0, 1/2)": [33, 43, 51, 59, 63, 63, 71, 82, 84, 102, 102, 108, 109, 119, 128, 131, 144, 144, 170, 184, 207, 208, 215, 233, 246, 266, 292, 292, 374, 392], "q = (0, 0, 1/2)": [38, 41, 44, 48, 67, 72, 73, 73, 86, 88, 99, 100, 103, 116, 132, 135, 152, 152, 174, 182, 208, 210, 213, 228, 260, 286, 291, 292, 356, 365], "q = (1/2, 0, 0)": [44, 49, 51, 59, 63, 65, 66, 72, 79, 97, 101, 101, 106, 125, 132, 135, 140, 141, 151, 170, 209, 210, 219, 239, 254, 255, 290, 295, 371, 397], "q = (0, 1/2, 1/2)": [64, 64, 70, 70, 87, 87, 91, 91, 104, 104, 107, 107, 132, 132, 135, 135, 139, 139, 156, 156, 177, 177, 222, 222, 271, 271, 313, 313, 342, 342], "q = (1/2, 1/2, 0)": [67, 67, 71, 71, 81, 81, 87, 87, 97, 97, 115, 115, 125, 125, 134, 134, 149, 149, 152, 152, 183, 183, 213, 213, 272, 272, 310, 310, 344, 344], "q = (1/2, 1/2, 1/2)": [67, 67, 72, 72, 79, 79, 94, 94, 100, 100, 106, 106, 127, 127, 136, 136, 144, 144, 156, 156, 178, 178, 216, 216, 275, 275, 311, 311, 341, 341], "q = (0, 1/2, 0)": [67, 67, 74, 74, 84, 84, 91, 91, 97, 97, 110, 110, 130, 130, 136, 136, 141, 141, 151, 151, 179, 179, 221, 221, 265, 265, 317, 317, 344, 344]}, "dispersion_cm-1": {"(ζ, 0, 0)": {"ζ = 0": [0, 0, 0, 62, 63, 70, 74, 76, 81, 83, 99, 102, 121, 121, 135, 135, 146, 146, 153, 169, 201, 216, 216, 238, 252, 258, 290, 294, 357, 419], "ζ = 1/4*": [26, 28, 43, 59, 65, 70, 70, 73, 78, 86, 98, 104, 120, 124, 128, 136, 139, 149, 151, 170, 204, 214, 216, 243, 248, 258, 290, 294, 361, 410], "ζ = 1/2": [44, 49, 51, 59, 63, 65, 66, 72, 79, 97, 101, 101, 106, 125, 132, 135, 140, 141, 151, 170, 209, 210, 219, 239, 254, 255, 290, 295, 371, 397]}, "(0, ζ, 0)": {"ζ = 0": [0, 0, 0, 62, 63, 70, 74, 75, 81, 83, 99, 118, 121, 121, 125, 135, 137, 146, 153, 169, 216, 216, 216, 238, 258, 259, 290, 308, 354, 357], "ζ = 1/4*": [43, 52, 69, 75, 77, 79, 80, 82, 87, 93, 109, 112, 125, 126, 129, 137, 137, 145, 154, 166, 198, 205, 218, 220, 244, 271, 304, 313, 346, 348], "ζ = 1/2": [67, 67, 74, 74, 84, 84, 91, 91, 97, 97, 110, 110, 130, 130, 136, 136, 141, 141, 151, 151, 179, 179, 221, 221, 265, 265, 317, 317, 344, 344]}, "(0, 0, ζ)": {"ζ = 0": [0, 0, 0, 62, 63, 70, 74, 75, 81, 83, 99, 102, 121, 125, 134, 135, 145, 146, 153, 198, 201, 216, 216, 226, 258, 290, 291, 294, 357, 364], "ζ = 1/4*": [23, 24, 40, 55, 60, 66, 73, 76, 84, 87, 100, 103, 114, 119, 128, 139, 149, 152, 157, 194, 204, 213, 215, 227, 259, 288, 290, 293, 356, 364], "ζ = 1/2": [38, 41, 44, 48, 67, 72, 73, 73, 86, 88, 99, 100, 103, 116, 132, 135, 152, 152, 174, 182, 208, 210, 213, 228, 260, 286, 291, 292, 356, 365]}}, "density_of_states": {"bin_width_cm-1": 25, "percent_of_modes": [0, 3, 14, 15, 11, 16, 6, 4, 8, 2, 5, 3, 4, 3, 3, 1, 0]}, "mean_frequency_cm-1": 158, "mean_frequency_by_element_cm-1": {"Ba": 90, "Cu": 139, "P": 218, "O": 255}, "debye_temperature_of_the_mean_frequency_K": 304, "widest_gap_cm-1": 24, "branch_groups": [{"branches": 28, "range_cm-1": [0, 317], "kinetic_energy_percent": {"Ba": 43, "Cu": 21, "P": 21, "O": 15}}, {"branches": 2, "range_cm-1": [341, 419], "kinetic_energy_percent": {"O": 90}}], "zero_point_energy_meV_per_atom": 29.5, "vibrational_free_energy_meV_per_atom": {"50 K": 29, "100 K": 24, "200 K": 2, "298 K": -31, "600 K": -174, "1000 K": -423}, "vibrational_entropy_J_per_K_mol_atoms": {"50 K": 4.8, "100 K": 13.7, "200 K": 27.3, "298 K": 36.4, "600 K": 53.3, "1000 K": 65.9}, "isochoric_heat_capacity_J_per_K_mol_atoms": {"50 K": 9.0, "100 K": 16.6, "200 K": 21.9, "298 K": 23.5, "600 K": 24.6, "1000 K": 24.8}, "isochoric_specific_heat_at_298_K_J_per_g_K": 0.305, "mean_on_site_force_constant_N_per_m": {"Ba": 75, "Cu": 83, "P": 97, "O": 67}, "rms_displacement_along_one_axis_at_298_K_Å": {"Ba": 0.1, "Cu": 0.101, "P": 0.097, "O": 0.112}, "rms_displacement_along_one_axis_at_0_K_Å": {"Ba": 0.04, "Cu": 0.047, "P": 0.054, "O": 0.069}, "rms_displacement_by_axis_at_298_K_Å": {"Ba": {"a": 0.101, "b": 0.099, "c": 0.1}, "Cu": {"a": 0.107, "b": 0.095, "c": 0.1}, "P": {"a": 0.101, "b": 0.084, "c": 0.109}, "O": {"a": 0.101, "b": 0.109, "c": 0.13}}}, "structure": {"cell": {"a": 6.925, "b": 4.108, "c": 8.755, "beta": 108}, "sites": [["Ba", "2e", 0.2034, 0.25, 0.3872], ["Ba", "2e", 0.2236, 0.25, 0.9672], ["Cu", "2e", 0.5178, 0.25, 0.7474], ["P", "2e", 0.6479, 0.25, 0.2955], ["O", "2e", 0.8316, 0.25, 0.8336]], "relaxed_in": "r²SCAN", "starting_structure": "a calculated one from the Alexandria database"}, "ground_state": {"method": "r²SCAN", "program": "dft", "energy_above_hull_meV_per_atom": 60, "magnetic_order": "none"}, "notes_on_the_results": {"notes": ["The zone's boundary is listed only where a wave doubles the cell. The softest mode there has 76% of its kinetic energy on Ba and 16% on Cu. Ba moves furthest."]}, "run_times": {"this_property": ["r²SCAN single point, 83 runs: from 11 s (10 atoms, 288 k-points) to 71 s (20 atoms, 144 k-points) on 16 vCPUs, summing to 45 min.", "r²SCAN DFPT permittivity and Born charges with their ground state (10 atoms, 144 k-points, further k-points of its own for the field's response): 88 s on 16 vCPUs (AMD EPYC).", "phonopy, phonon spectrum and thermal properties from given force constants (10 atoms): 2 s on 4 vCPUs (AMD EPYC).", "phonopy, phonon density of states from given force constants (10 atoms): 2 s on 4 vCPUs (AMD EPYC).", "phonopy, phonon dispersion from given force constants (10 atoms): 2 s on 4 vCPUs (AMD EPYC).", "Together these used 12 vCPU-hours."]}}